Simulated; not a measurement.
{"series": "W adatoms on Ru(0001), under strain", "what_changes": "the biaxial strain", "about": "These values are gathered from the members' own records, and the series may have further members that aren't given here. A pair of members is compared in the methods that have both. The methods disagree on it if two put it in opposite orders, each by more than any stated margin, and it's otherwise too close to tell if one is within that margin. Signs are counted likewise. A percentage is null where the mean size is within the margin. Agreement between methods doesn't show that they're right.", "quantities": [{"quantity": "barrier for hopping, in the easiest direction, in eV", "methods_and_checks": [{"for": ["3% of biaxial compression", "1.5% of biaxial compression", "1.5% of biaxial tension", "3% of biaxial tension"], "about": "Plane-wave PAW in the DFT code. Sites and paths were searched on a learned potential that was corrected to each member's first method, and were converged in every semilocal one, while any hybrid's values are single points. A barrier for hopping is the highest saddle on the lowest route that was found from the adatom's lowest site to a copy of it, less that site's energy. On flat faces, mostly of metals, r²SCAN+rVV10's barriers have a median error of 26% against 87 measurements, which misses our mark of 20%. No strained, capped, alloyed or partly covered metal was among them."}, {"for": ["no strain"], "about": "Plane-wave PAW in the DFT code. Sites and paths were searched on a learned potential that was corrected to each member's first method, and were converged in every semilocal one, while any hybrid's values are single points. A barrier for hopping is the highest saddle on the lowest route that was found from the adatom's lowest site to a copy of it, less that site's energy. On flat faces, mostly of metals, r²SCAN+rVV10's barriers have a median error of 26% against 87 measurements, which misses our mark of 20%."}], "members": [{"member": "3% of biaxial compression", "r²SCAN+rVV10": 0.634, "PBEsol": 0.619, "RPBE": 0.593}, {"member": "1.5% of biaxial compression", "r²SCAN+rVV10": 0.651, "PBEsol": 0.638, "RPBE": 0.609}, {"member": "no strain", "r²SCAN+rVV10": 0.652, "PBEsol": 0.64, "RPBE": 0.61}, {"member": "1.5% of biaxial tension", "r²SCAN+rVV10": 0.631, "PBEsol": 0.621, "RPBE": 0.594}, {"member": "3% of biaxial tension", "r²SCAN+rVV10": 0.6, "PBEsol": 0.583, "RPBE": 0.563}], "agreement": {"margin": 0.02, "all methods": {"on_each_member's_sign": {"agree": 5, "disagree": 0}, "on_each_pair's_order": {"agree": 4, "disagree": 0, "too_close_to_tell": 6}}, "PBEsol against r²SCAN+rVV10": {"on_each_member's_sign": {"agree": 5, "disagree": 0}, "on_each_pair's_order": {"agree": 4, "disagree": 0, "too_close_to_tell": 6}, "mean_difference": -0.0134, "mean_absolute_difference_as_percent_of_the_mean_size": 2.1, "mean_absolute_difference_in_changes_between_members_as_percent_of_their_mean_size": 13.7}, "RPBE against r²SCAN+rVV10": {"on_each_member's_sign": {"agree": 5, "disagree": 0}, "on_each_pair's_order": {"agree": 4, "disagree": 0, "too_close_to_tell": 6}, "mean_difference": -0.0398, "mean_absolute_difference_as_percent_of_the_mean_size": 6.3, "mean_absolute_difference_in_changes_between_members_as_percent_of_their_mean_size": 12.1}}}, {"quantity": "adsorption energy, in eV", "methods_and_checks": ["Plane-wave PAW in the DFT code. Sites and paths were searched on a learned potential that was corrected to each member's first method, and were converged in every semilocal one, while any hybrid's values are single points. An adsorption energy is from the clean slab and the free atom, and is negative where the atom binds. Against 26 measured adsorption energies of metal atoms, nearly all on metals, r²SCAN+rVV10's median error is 26% (0.53 eV; always guessing the measured median gives 15%), and it binds too strongly in 21. That misses our mark of 10%."], "members": [{"member": "3% of biaxial compression", "r²SCAN+rVV10": -6.537, "PBEsol": -7.354, "RPBE": -6.061}, {"member": "1.5% of biaxial compression", "r²SCAN+rVV10": -6.695, "PBEsol": -7.513, "RPBE": -6.191}, {"member": "no strain", "r²SCAN+rVV10": -6.839, "PBEsol": -7.658, "RPBE": -6.315}, {"member": "1.5% of biaxial tension", "r²SCAN+rVV10": -6.982, "PBEsol": -7.797, "RPBE": -6.435}, {"member": "3% of biaxial tension", "r²SCAN+rVV10": -7.101, "PBEsol": -7.914, "RPBE": -6.532}], "agreement": {"margin": 0.02, "all methods": {"on_each_member's_sign": {"agree": 5, "disagree": 0}, "on_each_pair's_order": {"agree": 10, "disagree": 0}}, "PBEsol against r²SCAN+rVV10": {"on_each_member's_sign": {"agree": 5, "disagree": 0}, "on_each_pair's_order": {"agree": 10, "disagree": 0}, "mean_difference": -0.816, "mean_absolute_difference_as_percent_of_the_mean_size": 12.0, "mean_absolute_difference_in_changes_between_members_as_percent_of_their_mean_size": 1.1}, "RPBE against r²SCAN+rVV10": {"on_each_member's_sign": {"agree": 5, "disagree": 0}, "on_each_pair's_order": {"agree": 10, "disagree": 0}, "mean_difference": 0.524, "mean_absolute_difference_as_percent_of_the_mean_size": 7.7, "mean_absolute_difference_in_changes_between_members_as_percent_of_their_mean_size": 16.2}}}]}